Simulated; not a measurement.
{"formula": "CsNa2Cl3·2H2O", "space_group": "C2/c", "property": "band gap", "method": {"name": "HSE06, without phonons or spin–orbit coupling, but for the values that name the coupling", "program": "dft"}, "notes": ["Coordinates of k are in the reciprocal axes of the conventional cell."], "structure": {"cell": {"a": 17.054, "b": 5.806, "c": 10.627, "beta": 127.33}, "sites": [["Cs", "4c", 0.25, 0.25, 0], ["Na", "4a", 0, 0, 0], ["Na", "4e", 0, 0.335, 0.25], ["O", "8f", 0.1071, 0.2962, 0.1811], ["H", "8f", 0.1133, 0.4348, 0.1353], ["H", "8f", 0.1755, 0.251, 0.261], ["Cl", "4e", 0, 0.8199, 0.25], ["Cl", "8f", 0.1584, 0.2677, 0.5736]], "relaxed_in": "r²SCAN", "starting_structure": "a measured one from the Crystallography Open Database"}, "values": {"band_gap_eV": 6.3, "gap_type": "direct", "valence_top_at": "Γ", "conduction_bottom_at": "Γ", "least_direct_gap_eV": 6.3, "band_gap_with_spin_orbit_eV": 6.29}, "ground_state": {"method": "r²SCAN", "program": "dft", "energy_above_hull_meV_per_atom": 0, "band_gap_eV": 5.59, "magnetic_order": "none"}, "notes_on_the_results": {"notes": ["The valence bands are as high at the zone-boundary point k = (1, 0, 0), to within 0.01 eV.", "The gap with spin–orbit coupling is HSE06's, less the 0.01 eV that the coupling takes from the gap in r²SCAN on this structure."], "on_the_method": {"known_error": "In our tests on 19 crystals other than halides to which it gave over 6 eV, HSE06 missed the measured gap, mostly an edge of absorption, by 0.65 eV on average, and was usually too narrow."}}, "run_times": {"this_property": ["HSE06 single point with band energies (24 atoms, 24 k-points, bands at 4 k-points): 39 s on 16 vCPUs (AMD EPYC).", "r²SCAN+SOC single point with band energies (24 atoms, 24 k-points, with a search for the band edges over many further k-points): 20 s on 16 vCPUs (AMD EPYC).", "Together these used 16 vCPU-minutes.", "Of these, the runs added for a study of the band edges with spin–orbit coupling (methods run: r²SCAN+SOC) used 5.3 vCPU-minutes.", "A calculation may also rest on runs that weren't added for it."]}}